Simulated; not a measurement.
{"material": "amorphous Hf₀.₅Mg₀.₅O₀.₉₁N₀.₃₉ on InGaAs₂", "family": "amorphous insulators on silicon, germanium and other cubic channels", "design": {"channel": "InGaAs2", "host": "Hf", "guest": "Mg", "share": 0.5, "nitrogen": 0.3}, "what": "one periodic stack of amorphous Hf₀.₅Mg₀.₅O₀.₉₁N₀.₃₉ and InGaAs₂(001), with two interfaces", "formula": "Ga24Hf34In24Mg34As40N30O69", "method": "A stack is periodic, with two abrupt interfaces on InGaAs₂(001), and has no native oxide, interlayer, hydrogen or fixed charge. Both of the channel's faces end in Ga and In. The insulator has just enough extra anions to take the electrons of the faces' cut bonds. The channel is an unstrained, ordered cell of eight atoms, and not a random alloy. The insulator was melted and quenched between the faces by the learned potential PET-MAD, with every mass set to 25 u, under restraints that keep the channel whole, its back bonds free of anions, the anions apart and the film unpolarised. Then r²SCAN relaxed it for up to about eight steps at one k-point, with the channel's inner planes held, and lined up the two sides by the potentials at their atoms. The insulator's edges are medians over 6 cells of the glass alone, which PET-MAD quenched and r²SCAN relaxed. They are from PBE0 with 1/ε∞ of exact exchange, in one snapshot of PET-MAD's zero-point and 300 K vibrations. The channel's edges are HSE06's at r²SCAN's lattice, with the valence edge raised as spin–orbit coupling raises r²SCAN's. The code is our DFT code, but for the channel's lattice and spin–orbit shift and the glass's ε∞, which are VASP's.", "check_against_measurements": {"summary": "This method failed its check, against internal photoemission from one group on 12 channels and photoemission from seven groups on silicon. Between channels, a change in the insulator's conduction edge over the channel's valence edge was 0.68 eV off (root mean square), where 0.5 was allowed and predicting no change gives 0.70. A change of insulator was 0.69 eV off for electrons, against 0.64, and 0.87 for holes, against 0.92. Without silica, both were about twice as far off as predicting no change. Against internal photoemission, the conduction edges of insulators other than silica lay 0.5 eV too low on silicon, on average, and 0.5 eV too high on germanium. Barriers for holes were 0.7 eV too high on average, and Al₂O₃'s and HfO₂'s on silicon 0.9 to 2.3 eV too high. Nine of the alloy channels weren't compared, SiGe among them. The channel's gap, which the barrier for electrons subtracts, is unchecked, as are the density, the permittivity and the bonds.", "properties": {}}, "caveats": ["The potential feels no long-range field, and it sets where the ions near the interface end up, and so the interface's dipole. Melting eight pairs again in r²SCAN moved their mean barriers by up to 0.7 eV, and the standard errors leave that out.", "A stack has a gap if r²SCAN gives it over 0.3 eV at its one k-point. The others are averaged in, and the mean is unsound if they are the majority.", "By our own rule, a cell is partly crystallised if its cations' strongest Bragg peak is over half a perfect crystal's. Glassy ones have 0.15 to 0.4 of it, and some lie between.", "The hybrid's gaps of these glasses can miss those of real films by about 2 eV either way. Silica's is 9.9 eV against a measured 8.9 (Afanas'ev and Stesmans, 2000)."], "against_photoemission": "This very pair wasn't compared. In the check's HfO₂ on InGaAs₂, the insulator's conduction edge over the channel's valence edge is within 0.1 eV of one group's measured value, and the barrier for holes is 0.55 eV above what follows from that group's gap of the insulator. Nitrogen moves the valence edge, and this design may miss by another amount.", "this_stack": {"electron_barrier_ev": 2.78, "hole_barrier_ev": 1.053, "r2scan_gap_at_one_k_point_ev": 1.309}, "mean_of_all_stacks": {"electron_barrier_ev": 2.397, "hole_barrier_ev": 1.441, "percent_with_a_gap": 100.0}, "partly_crystallised": false, "strongest_bragg_peak_of_the_cations": 0.211, "mean_atom_of_the_channel_faces": {"bonds_to_insulator_anions": 1.812, "bonds_to_insulator_cations": 0.5, "bonds_along_the_face": 0.0, "share_with_under_four_bonds": 0.25}, "largest_force_left_ev_angstrom": 0.121, "quench_ps": 14.1, "structure_from_learned_potential": {"lattice_angstrom": [[11.782, 0.0, 0.0], [0.0, 11.782, 0.0], [0.0, 0.0, 32.373]], "sites_fractional": [["Ga", 0.0187, 0.9734, 0.4571], ["In", 0.2056, 0.2314, 0.462], ["Ga", 0.0503, 0.5176, 0.4551], ["In", 0.2296, 0.741, 0.4691], ["Ga", 0.4929, 0.0415, 0.448], ["In", 0.7285, 0.1981, 0.4606], ["Ga", 0.523, 0.5285, 0.4446], ["In", 0.7201, 0.7692, 0.4493], ["As", 0.1141, 0.371, 0.4089], ["As", 0.368, 0.1544, 0.4073], ["As", 0.1277, 0.8597, 0.4096], ["As", 0.381, 0.6454, 0.4119], ["As", 0.625, 0.3649, 0.4122], ["As", 0.8895, 0.113, 0.4129], ["As", 0.5934, 0.8904, 0.4037], ["As", 0.8888, 0.6366, 0.4156], ["Ga", 0.9922, 0.2443, 0.3644], ["In", 0.2523, 0.0015, 0.3646], ["Ga", 0.9997, 0.7505, 0.364], ["In", 0.2564, 0.5041, 0.3655], ["Ga", 0.5033, 0.2578, 0.3629], ["In", 0.7522, 0.0028, 0.3635], ["Ga", 0.4956, 0.7499, 0.3613], ["In", 0.756, 0.5019, 0.3668], ["As", 0.1151, 0.125, 0.3184], ["As", 0.385, 0.375, 0.3184], ["As", 0.1151, 0.625, 0.3184], ["As", 0.385, 0.875, 0.3184], ["As", 0.6151, 0.125, 0.3184], ["As", 0.885, 0.375, 0.3184], ["As", 0.6151, 0.625, 0.3184], ["As", 0.885, 0.875, 0.3184], ["Ga", 0.0, 0.0, 0.2729], ["In", 0.25, 0.25, 0.2729], ["Ga", 0.0, 0.5, 0.2729], ["In", 0.25, 0.75, 0.2729], ["Ga", 0.5, 0.0, 0.2729], ["In", 0.75, 0.25, 0.2729], ["Ga", 0.5, 0.5, 0.2729], ["In", 0.75, 0.75, 0.2729], ["As", 0.1151, 0.375, 0.2275], ["As", 0.385, 0.125, 0.2275], ["As", 0.1151, 0.875, 0.2275], ["As", 0.385, 0.625, 0.2275], ["As", 0.6151, 0.375, 0.2275], ["As", 0.885, 0.125, 0.2275], ["As", 0.6151, 0.875, 0.2275], ["As", 0.885, 0.625, 0.2275], ["Ga", 0.0, 0.25, 0.182], ["In", 0.25, 0.0, 0.182], ["Ga", 0.0, 0.75, 0.182], ["In", 0.25, 0.5, 0.182], ["Ga", 0.5, 0.25, 0.182], ["In", 0.75, 0.0, 0.182], ["Ga", 0.5, 0.75, 0.182], ["In", 0.75, 0.5, 0.182], ["As", 0.1151, 0.125, 0.1365], ["As", 0.385, 0.375, 0.1365], ["As", 0.1151, 0.625, 0.1365], ["As", 0.385, 0.875, 0.1365], ["As", 0.6151, 0.125, 0.1365], ["As", 0.885, 0.375, 0.1365], ["As", 0.6151, 0.625, 0.1365], ["As", 0.885, 0.875, 0.1365], ["Ga", 0.0039, 0.9975, 0.0861], ["In", 0.2512, 0.2498, 0.091], ["Ga", 0.0034, 0.4999, 0.0932], ["In", 0.2505, 0.7505, 0.0894], ["Ga", 0.4983, 0.0099, 0.0932], ["In", 0.7637, 0.2346, 0.09], ["Ga", 0.501, 0.4982, 0.0953], ["In", 0.7484, 0.7557, 0.0917], ["As", 0.127, 0.3902, 0.0446], ["As", 0.3903, 0.1323, 0.0443], ["As", 0.126, 0.8724, 0.038], ["As", 0.4054, 0.6278, 0.0477], ["As", 0.6178, 0.3724, 0.0531], ["As", 0.8888, 0.1205, 0.0344], ["As", 0.6269, 0.9024, 0.0495], ["As", 0.8933, 0.6272, 0.0485], ["Ga", 0.0102, 0.2667, 0.0003], ["In", 0.2898, 0.9846, 0.9963], ["Ga", 0.9921, 0.743, 0.9959], ["In", 0.2618, 0.5262, 0.0], ["Ga", 0.4866, 0.2898, 0.0044], ["In", 0.7594, 0.9626, 0.9851], ["Ga", 0.5051, 0.7826, 0.0091], ["In", 0.7321, 0.5198, 0.0134], ["Mg", 0.4417, 0.0078, 0.7231], ["O", 0.864, 0.3204, 0.786], ["O", 0.6758, 0.1796, 0.8031], ["O", 0.0304, 0.9697, 0.9095], ["Hf", 0.2665, 0.4668, 0.8117], ["N", 0.3425, 0.4591, 0.5849], ["O", 0.4447, 0.4804, 0.7074], ["O", 0.6066, 0.375, 0.6535], ["Hf", 0.5963, 0.4291, 0.5269], ["Mg", 0.9157, 0.402, 0.7348], ["O", 0.8517, 0.3828, 0.5983], ["O", 0.5113, 0.9106, 0.6653], ["Mg", 0.6838, 0.0293, 0.7775], ["Hf", 0.9592, 0.0756, 0.5336], ["Mg", 0.6829, 0.1334, 0.5547], ["Mg", 0.5924, 0.523, 0.6816], ["Hf", 0.8433, 0.9061, 0.7162], ["O", 0.2033, 0.6485, 0.7824], ["N", 0.0484, 0.2837, 0.7302], ["Mg", 0.4018, 0.0535, 0.6101], ["O", 0.8258, 0.1576, 0.8774], ["Hf", 0.2988, 0.2874, 0.5949], ["O", 0.9586, 0.1471, 0.6461], ["Mg", 0.7653, 0.3137, 0.6455], ["N", 0.4234, 0.2226, 0.6295], ["O", 0.2428, 0.4543, 0.7471], ["O", 0.3211, 0.2621, 0.7112], ["O", 0.2524, 0.385, 0.8743], ["N", 0.4693, 0.3286, 0.9501], ["Hf", 0.3622, 0.8135, 0.669], ["N", 0.426, 0.1405, 0.8576], ["O", 0.7658, 0.9566, 0.6626], ["Mg", 0.5828, 0.6856, 0.5262], ["Mg", 0.9791, 0.1101, 0.8725], ["O", 0.8014, 0.9065, 0.7812], ["N", 0.7195, 0.7797, 0.7151], ["Mg", 0.1049, 0.1289, 0.6112], ["O", 0.8975, 0.8526, 0.9777], ["N", 0.7554, 0.9363, 0.92], ["O", 0.6059, 0.7756, 0.967], ["O", 0.9789, 0.7831, 0.7065], ["O", 0.3013, 0.2847, 0.5152], ["N", 0.6062, 0.0888, 0.4876], ["N", 0.1704, 0.2826, 0.6375], ["Hf", 0.4782, 0.2827, 0.6879], ["Hf", 0.2369, 0.0256, 0.5243], ["N", 0.704, 0.5323, 0.9536], ["Mg", 0.623, 0.0489, 0.6582], ["O", 0.5481, 0.926, 0.7649], ["O", 0.8975, 0.8943, 0.8505], ["Mg", 0.8502, 0.5752, 0.9209], ["O", 0.1097, 0.8551, 0.7865], ["O", 0.4491, 0.7241, 0.7152], ["Hf", 0.2156, 0.5543, 0.6127], ["O", 0.9617, 0.5601, 0.7351], ["Hf", 0.8021, 0.3014, 0.8476], ["Mg", 0.6558, 0.8083, 0.6552], ["Hf", 0.0381, 0.2696, 0.7987], ["N", 0.8747, 0.6653, 0.5479], ["O", 0.6601, 0.5577, 0.7355], ["Mg", 0.3348, 0.2332, 0.7686], ["Hf", 0.5434, 0.2537, 0.8296], ["Hf", 0.2182, 0.7815, 0.8303], ["O", 0.6135, 0.9647, 0.8449], ["O", 0.6494, 0.4199, 0.8138], ["O", 0.6438, 0.6083, 0.4739], ["N", 0.5708, 0.2745, 0.547], ["Mg", 0.3554, 0.4928, 0.902], ["O", 0.3982, 0.0841, 0.7758], ["O", 0.2856, 0.9361, 0.7066], ["Hf", 0.8133, 0.8378, 0.5442], ["O", 0.8296, 0.197, 0.5185], ["Mg", 0.0221, 0.6276, 0.6832], ["O", 0.7904, 0.0894, 0.7314], ["N", 0.419, 0.5772, 0.7868], ["O", 0.9578, 0.4703, 0.5007], ["Mg", 0.5782, 0.8933, 0.9239], ["Hf", 0.5864, 0.7609, 0.7517], ["O", 0.2182, 0.8104, 0.8971], ["Hf", 0.4505, 0.1619, 0.9204], ["O", 0.9785, 0.304, 0.8568], ["N", 0.6272, 0.7091, 0.8128], ["Mg", 0.6231, 0.6675, 0.9228], ["O", 0.0667, 0.0008, 0.5742], ["N", 0.3521, 0.6788, 0.6248], ["O", 0.8633, 0.6139, 0.8059], ["O", 0.0326, 0.3165, 0.9508], ["O", 0.456, 0.4822, 0.4944], ["N", 0.6258, 0.5576, 0.5661], ["N", 0.0064, 0.9986, 0.7241], ["O", 0.3877, 0.8077, 0.815], ["O", 0.8177, 0.0103, 0.5661], ["Mg", 0.8073, 0.5637, 0.4979], ["N", 0.674, 0.8308, 0.5099], ["Mg", 0.1338, 0.6633, 0.9058], ["Hf", 0.9428, 0.1553, 0.7072], ["Hf", 0.18, 0.3519, 0.6974], ["O", 0.2669, 0.5947, 0.9415], ["Mg", 0.9678, 0.9557, 0.798], ["Hf", 0.5437, 0.4654, 0.7669], ["N", 0.7736, 0.7093, 0.8841], ["O", 0.0749, 0.688, 0.8488], ["O", 0.4865, 0.7753, 0.8946], ["O", 0.1479, 0.5122, 0.6695], ["N", 0.1607, 0.5837, 0.4907], ["N", 0.0835, 0.4685, 0.5784], ["Hf", 0.3078, 0.783, 0.5754], ["Mg", 0.7285, 0.2492, 0.7492], ["O", 0.2629, 0.9621, 0.8416], ["O", 0.5361, 0.128, 0.6992], ["O", 0.7433, 0.7887, 0.6006], ["N", 0.3938, 0.0244, 0.4982], ["Hf", 0.4695, 0.6674, 0.8425], ["O", 0.7555, 0.4071, 0.5077], ["Mg", 0.8089, 0.6329, 0.7157], ["N", 0.5307, 0.5402, 0.8849], ["O", 0.2093, 0.2765, 0.8024], ["Hf", 0.8957, 0.3475, 0.5407], ["O", 0.2998, 0.6113, 0.8569], ["O", 0.0866, 0.4598, 0.81], ["Mg", 0.4545, 0.1956, 0.5125], ["O", 0.7023, 0.1687, 0.6201], ["O", 0.8238, 0.3021, 0.7007], ["Mg", 0.8332, 0.0594, 0.6229], ["O", 0.2655, 0.1157, 0.5772], ["O", 0.0075, 0.2272, 0.565], ["Mg", 0.0218, 0.3454, 0.614], ["Hf", 0.1258, 0.8724, 0.7254], ["Hf", 0.6222, 0.4188, 0.9146], ["N", 0.3107, 0.0612, 0.9386], ["Hf", 0.9005, 0.8471, 0.9115], ["Hf", 0.1965, 0.9977, 0.8978], ["Hf", 0.0286, 0.6068, 0.7945], ["N", 0.2236, 0.8555, 0.5212], ["N", 0.9452, 0.9108, 0.5058], ["Mg", 0.0721, 0.8462, 0.5507], ["N", 0.6199, 0.2629, 0.8839], ["N", 0.1453, 0.7004, 0.5796], ["O", 0.1451, 0.1571, 0.8821], ["N", 0.7843, 0.4501, 0.8814], ["O", 0.3766, 0.8333, 0.9817], ["Mg", 0.3029, 0.4577, 0.5199], ["O", 0.0033, 0.111, 0.8105], ["N", 0.1049, 0.0931, 0.4882], ["Hf", 0.7339, 0.5744, 0.8396], ["O", 0.457, 0.7864, 0.5422], ["O", 0.3162, 0.909, 0.615], ["O", 0.547, 0.0213, 0.5772], ["Hf", 0.4335, 0.9817, 0.8213], ["O", 0.8614, 0.5989, 0.6557], ["Hf", 0.0443, 0.5955, 0.5432], ["Hf", 0.3235, 0.6029, 0.7333], ["Hf", 0.7358, 0.8409, 0.8391], ["Mg", 0.4851, 0.5764, 0.6052], ["Mg", 0.6899, 0.0828, 0.8919], ["Mg", 0.2736, 0.2245, 0.8531], ["Mg", 0.3493, 0.7555, 0.9295], ["Hf", 0.7644, 0.6212, 0.6041], ["O", 0.9916, 0.6788, 0.9401], ["Mg", 0.5691, 0.275, 0.6065], ["O", 0.5663, 0.0561, 0.9355], ["O", 0.6172, 0.6402, 0.6424], ["O", 0.2203, 0.7267, 0.701], ["O", 0.4146, 0.3542, 0.8044], ["Hf", 0.5333, 0.9409, 0.5254], ["O", 0.5723, 0.3124, 0.7421], ["Mg", 0.1005, 0.3164, 0.8979]]}, "structure_after_r2scan": {"lattice_angstrom": [[11.782, 0.0, 0.0], [0.0, 11.782, 0.0], [0.0, 0.0, 32.373]], "sites_fractional": [["Ga", 0.0102, 0.9639, 0.4563], ["In", 0.1993, 0.2161, 0.4607], ["Ga", 0.0436, 0.5062, 0.4532], ["In", 0.2226, 0.7267, 0.4689], ["Ga", 0.4891, 0.0308, 0.4473], ["In", 0.7226, 0.1941, 0.4631], ["Ga", 0.5182, 0.518, 0.4436], ["In", 0.72, 0.7587, 0.4496], ["As", 0.1133, 0.3618, 0.4076], ["As", 0.3677, 0.1484, 0.4066], ["As", 0.1242, 0.8531, 0.4093], ["As", 0.38, 0.6412, 0.4116], ["As", 0.6228, 0.3583, 0.4116], ["As", 0.8858, 0.1121, 0.4136], ["As", 0.5942, 0.8831, 0.4039], ["As", 0.888, 0.6325, 0.414], ["Ga", 0.9893, 0.2404, 0.3643], ["In", 0.2488, 0.997, 0.3653], ["Ga", 0.998, 0.7485, 0.3635], ["In", 0.2539, 0.5006, 0.3662], ["Ga", 0.5009, 0.2544, 0.3627], ["In", 0.7505, 0.0009, 0.3644], ["Ga", 0.4942, 0.7472, 0.3613], ["In", 0.7536, 0.4984, 0.3673], ["As", 0.1151, 0.125, 0.3184], ["As", 0.385, 0.375, 0.3184], ["As", 0.1151, 0.625, 0.3184], ["As", 0.385, 0.875, 0.3184], ["As", 0.6151, 0.125, 0.3184], ["As", 0.885, 0.375, 0.3184], ["As", 0.6151, 0.625, 0.3184], ["As", 0.885, 0.875, 0.3184], ["Ga", 0.0, 0.0, 0.2729], ["In", 0.25, 0.25, 0.2729], ["Ga", 0.0, 0.5, 0.2729], ["In", 0.25, 0.75, 0.2729], ["Ga", 0.5, 0.0, 0.2729], ["In", 0.75, 0.25, 0.2729], ["Ga", 0.5, 0.5, 0.2729], ["In", 0.75, 0.75, 0.2729], ["As", 0.1151, 0.375, 0.2275], ["As", 0.385, 0.125, 0.2275], ["As", 0.1151, 0.875, 0.2275], ["As", 0.385, 0.625, 0.2275], ["As", 0.6151, 0.375, 0.2275], ["As", 0.885, 0.125, 0.2275], ["As", 0.6151, 0.875, 0.2275], ["As", 0.885, 0.625, 0.2275], ["Ga", 0.0, 0.25, 0.182], ["In", 0.25, 0.0, 0.182], ["Ga", 0.0, 0.75, 0.182], ["In", 0.25, 0.5, 0.182], ["Ga", 0.5, 0.25, 0.182], ["In", 0.75, 0.0, 0.182], ["Ga", 0.5, 0.75, 0.182], ["In", 0.75, 0.5, 0.182], ["As", 0.1151, 0.125, 0.1365], ["As", 0.385, 0.375, 0.1365], ["As", 0.1151, 0.625, 0.1365], ["As", 0.385, 0.875, 0.1365], ["As", 0.6151, 0.125, 0.1365], ["As", 0.885, 0.375, 0.1365], ["As", 0.6151, 0.625, 0.1365], ["As", 0.885, 0.875, 0.1365], ["Ga", 0.0002, 0.9991, 0.0853], ["In", 0.2507, 0.2492, 0.0911], ["Ga", 0.0027, 0.4997, 0.0931], ["In", 0.2483, 0.7512, 0.088], ["Ga", 0.4969, 0.009, 0.0931], ["In", 0.7667, 0.2317, 0.0898], ["Ga", 0.5007, 0.4973, 0.0946], ["In", 0.7493, 0.754, 0.0912], ["As", 0.122, 0.3853, 0.0452], ["As", 0.3845, 0.1241, 0.0443], ["As", 0.1148, 0.8672, 0.0366], ["As", 0.4014, 0.6224, 0.0465], ["As", 0.6118, 0.3631, 0.0539], ["As", 0.8809, 0.112, 0.0339], ["As", 0.6214, 0.8967, 0.0493], ["As", 0.8864, 0.62, 0.0476], ["Ga", 0.0022, 0.2594, 0.0026], ["In", 0.2806, 0.9768, 0.9955], ["Ga", 0.9755, 0.7379, 0.9938], ["In", 0.2566, 0.5149, 0.0004], ["Ga", 0.4802, 0.2797, 0.005], ["In", 0.718, 0.9226, 0.9763], ["Ga", 0.4962, 0.7791, 0.0075], ["In", 0.7224, 0.5111, 0.0133], ["Mg", 0.4232, 0.9886, 0.7216], ["O", 0.8522, 0.303, 0.7859], ["O", 0.6555, 0.1527, 0.8013], ["O", 0.0217, 0.9485, 0.9099], ["Hf", 0.2535, 0.4494, 0.8111], ["N", 0.325, 0.44, 0.5824], ["O", 0.4303, 0.4626, 0.7075], ["O", 0.5925, 0.3619, 0.6529], ["Hf", 0.5873, 0.412, 0.5254], ["Mg", 0.9063, 0.3866, 0.7348], ["O", 0.8389, 0.3602, 0.5986], ["O", 0.4927, 0.8996, 0.6626], ["Mg", 0.6618, 0.0131, 0.7687], ["Hf", 0.95, 0.0624, 0.5335], ["Mg", 0.6731, 0.1182, 0.5546], ["Mg", 0.575, 0.5106, 0.6813], ["Hf", 0.8294, 0.8885, 0.7143], ["O", 0.1908, 0.6332, 0.7819], ["N", 0.0393, 0.2672, 0.7298], ["Mg", 0.3942, 0.0293, 0.6117], ["O", 0.8238, 0.1521, 0.8801], ["Hf", 0.2928, 0.2666, 0.595], ["O", 0.9511, 0.1286, 0.6456], ["Mg", 0.7509, 0.3003, 0.6463], ["N", 0.4157, 0.2013, 0.6306], ["O", 0.2285, 0.4396, 0.7454], ["O", 0.3104, 0.2453, 0.7113], ["O", 0.2404, 0.3682, 0.8745], ["N", 0.4605, 0.3151, 0.9509], ["Hf", 0.3452, 0.7929, 0.6676], ["N", 0.4144, 0.1252, 0.8571], ["O", 0.7521, 0.9396, 0.6611], ["Mg", 0.5744, 0.6696, 0.5248], ["Mg", 0.9648, 0.0776, 0.8712], ["O", 0.7813, 0.8939, 0.7801], ["N", 0.7043, 0.7652, 0.7136], ["Mg", 0.0965, 0.1121, 0.6103], ["O", 0.8755, 0.8409, 0.9747], ["N", 0.7428, 0.9212, 0.9113], ["O", 0.596, 0.7822, 0.9637], ["O", 0.965, 0.7684, 0.7027], ["O", 0.2951, 0.2684, 0.5125], ["N", 0.5994, 0.0801, 0.4871], ["N", 0.1633, 0.2667, 0.6364], ["Hf", 0.4679, 0.2645, 0.6888], ["Hf", 0.2304, 0.0099, 0.523], ["N", 0.6868, 0.5278, 0.9541], ["Mg", 0.6108, 0.0352, 0.6593], ["O", 0.5298, 0.9055, 0.7638], ["O", 0.8886, 0.8838, 0.8483], ["Mg", 0.8345, 0.5647, 0.9206], ["O", 0.0933, 0.8349, 0.7846], ["O", 0.4365, 0.7075, 0.7133], ["Hf", 0.1963, 0.5323, 0.6104], ["O", 0.9464, 0.5465, 0.7341], ["Hf", 0.7973, 0.2931, 0.8488], ["Mg", 0.64, 0.7943, 0.6536], ["Hf", 0.0272, 0.2547, 0.7988], ["N", 0.8584, 0.6487, 0.5458], ["O", 0.6416, 0.5491, 0.7357], ["Mg", 0.3196, 0.2126, 0.7686], ["Hf", 0.5343, 0.2374, 0.8295], ["Hf", 0.2015, 0.7662, 0.8296], ["O", 0.5791, 0.9341, 0.8489], ["O", 0.6393, 0.4018, 0.8132], ["O", 0.6403, 0.596, 0.4722], ["N", 0.5596, 0.2597, 0.547], ["Mg", 0.3418, 0.4795, 0.9011], ["O", 0.3757, 0.0619, 0.7739], ["O", 0.2678, 0.919, 0.7032], ["Hf", 0.8034, 0.8234, 0.5438], ["O", 0.8259, 0.1851, 0.5188], ["Mg", 0.0036, 0.6099, 0.6812], ["O", 0.7777, 0.0739, 0.7283], ["N", 0.4052, 0.5595, 0.7866], ["O", 0.9472, 0.4577, 0.4965], ["Mg", 0.5574, 0.8882, 0.9115], ["Hf", 0.574, 0.7399, 0.7509], ["O", 0.2051, 0.7942, 0.897], ["Hf", 0.4453, 0.1488, 0.9199], ["O", 0.9698, 0.3023, 0.8557], ["N", 0.614, 0.6953, 0.8133], ["Mg", 0.6073, 0.6599, 0.9221], ["O", 0.0598, 0.9847, 0.5728], ["N", 0.3349, 0.6567, 0.6233], ["O", 0.8516, 0.5925, 0.8056], ["O", 0.0268, 0.3099, 0.9532], ["O", 0.4485, 0.4687, 0.4922], ["N", 0.6115, 0.54, 0.5651], ["N", 0.9915, 0.982, 0.7247], ["O", 0.371, 0.79, 0.815], ["O", 0.81, 0.9962, 0.5658], ["Mg", 0.7965, 0.545, 0.4962], ["N", 0.665, 0.8171, 0.509], ["Mg", 0.1221, 0.6462, 0.9047], ["Hf", 0.9324, 0.1393, 0.7065], ["Hf", 0.1698, 0.3359, 0.6971], ["O", 0.2561, 0.5818, 0.9418], ["Mg", 0.9529, 0.9429, 0.7943], ["Hf", 0.5308, 0.4468, 0.7668], ["N", 0.7624, 0.6955, 0.8827], ["O", 0.0602, 0.6715, 0.8483], ["O", 0.4684, 0.7517, 0.896], ["O", 0.1242, 0.4913, 0.6665], ["N", 0.1548, 0.568, 0.4893], ["N", 0.0546, 0.45, 0.5755], ["Hf", 0.2968, 0.7605, 0.5739], ["Mg", 0.7208, 0.2331, 0.7497], ["O", 0.2457, 0.9461, 0.8408], ["O", 0.5265, 0.1096, 0.7023], ["O", 0.7305, 0.7741, 0.5993], ["N", 0.3862, 0.0086, 0.4955], ["Hf", 0.4541, 0.651, 0.8416], ["O", 0.7482, 0.3893, 0.5086], ["Mg", 0.7922, 0.6164, 0.7147], ["N", 0.5174, 0.5228, 0.8836], ["O", 0.198, 0.2614, 0.803], ["Hf", 0.8955, 0.3368, 0.5421], ["O", 0.2838, 0.5924, 0.8565], ["O", 0.0749, 0.445, 0.807], ["Mg", 0.4461, 0.1784, 0.5122], ["O", 0.6897, 0.1529, 0.6206], ["O", 0.8158, 0.2867, 0.7004], ["Mg", 0.821, 0.0457, 0.6229], ["O", 0.262, 0.0984, 0.5758], ["O", 0.0016, 0.2101, 0.5653], ["Mg", 0.0096, 0.3277, 0.6165], ["Hf", 0.1103, 0.8553, 0.7235], ["Hf", 0.6089, 0.4066, 0.9146], ["N", 0.3055, 0.0456, 0.9371], ["Hf", 0.8907, 0.8293, 0.908], ["Hf", 0.1859, 0.9811, 0.8976], ["Hf", 0.0172, 0.5922, 0.793], ["N", 0.2144, 0.8407, 0.52], ["N", 0.9353, 0.8969, 0.504], ["Mg", 0.0636, 0.831, 0.5494], ["N", 0.6084, 0.2466, 0.8848], ["N", 0.1327, 0.68, 0.5769], ["O", 0.1293, 0.1391, 0.8824], ["N", 0.7695, 0.4384, 0.8825], ["O", 0.3625, 0.821, 0.9826], ["Mg", 0.2956, 0.4406, 0.5176], ["O", 0.9902, 0.0964, 0.8104], ["N", 0.0994, 0.0789, 0.4871], ["Hf", 0.7212, 0.5621, 0.839], ["O", 0.446, 0.7688, 0.5396], ["O", 0.3021, 0.8868, 0.6125], ["O", 0.5355, 0.0031, 0.5752], ["Hf", 0.4157, 0.9639, 0.8199], ["O", 0.8415, 0.5802, 0.655], ["Hf", 0.0286, 0.581, 0.5408], ["Hf", 0.3108, 0.587, 0.7333], ["Hf", 0.7202, 0.8326, 0.8393], ["Mg", 0.4691, 0.555, 0.6039], ["Mg", 0.688, 0.0829, 0.8962], ["Mg", 0.2602, 0.208, 0.8542], ["Mg", 0.333, 0.741, 0.9307], ["Hf", 0.7473, 0.6062, 0.6032], ["O", 0.9798, 0.668, 0.9393], ["Mg", 0.5586, 0.259, 0.6066], ["O", 0.5611, 0.0425, 0.9374], ["O", 0.6002, 0.6261, 0.6408], ["O", 0.2072, 0.7074, 0.6995], ["O", 0.4052, 0.3348, 0.8018], ["Hf", 0.5228, 0.9227, 0.5241], ["O", 0.5702, 0.3004, 0.7396], ["Mg", 0.0856, 0.2986, 0.8987]]}, "definitions": "The barrier for holes is the channel's valence edge less the insulator's, and that for electrons is the insulator's conduction edge less the channel's. By our own rule, the glass's valence edge passes over one filled level for every 20 anions, which in oxides usually puts it 0.2 to 0.7 eV under the highest, and with nitrogen can put it further. Its conduction edge passes over up to as many empty levels that are spread over fewer than ten atoms.", "run_times": ["r²SCAN and HSE06 on the channel's crystal in our DFT code (8 atoms): 279 s on 16 vCPUs (AMD EPYC).", "melt, quench and vibrations of the glass with PET-MAD, 6 runs (115 atoms): 2,309 to 3,335 s each on 4 vCPUs (AMD EPYC).", "r²SCAN relaxation of the glass in our DFT code, 6 runs (115 atoms): 183 to 632 s each on 16 vCPUs (AMD EPYC, Intel Xeon).", "levels of the glass in our DFT code, once with HSE06 and twice with dielectric-dependent PBE0, 6 runs (115 atoms): 439 to 1,338 s each on 16 vCPUs (AMD EPYC, Intel Xeon).", "melt and quench of the insulator on the channel with PET-MAD, 10 runs (255 atoms): 641 to 2,987 s each on 16 vCPUs (AMD EPYC, Intel Xeon).", "r²SCAN relaxation of the stack in our DFT code, 10 runs (255 atoms): 473 to 899 s each on 16 vCPUs (AMD EPYC, Intel Xeon)."]}